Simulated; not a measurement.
{"material": "amorphous HfAl₂O₅", "defect": "Mo in place of Al", "method": "These results are calculated by density functional theory, in the hybrid HSE06 unless a key names another functional. The film is modelled by 6 periodic cells, with no surface, which were chosen from 8 for a low energy and a wide gap. First the learned potential PET-MAD-S 1.6 quenched them from the melt at about 70 K/ps, with springs to keep hot anions from pairing. r²SCAN then aged each by keeping whichever of over 100 local disturbances lowered it, and r²SCAN+rVV10 relaxed it to zero stress. Plain r²SCAN then relaxed its atoms once more. Each site is a random Al atom of a cell. The film only relaxes about the defect, and isn't melted or annealed with it, so an impurity that was there during growth may be bonded otherwise. Our plane-wave PAW DFT code relaxed each charge at fixed volume and spin, first in r²SCAN (500 eV) from distorted starts and from the neighbouring charges' structures, and then in HSE06 (450 eV) from the best of those, at the k-point (¼, ¼, ¼), with Γ too for the band edges. Spin–orbit coupling and zero-point motion are left out. Charged cells have Kumagai and Oba's correction, and vertical levels that of Gake et al., both in our own code, with the film's dielectric constants from perturbation theory in r²SCAN, at Γ in one to three of its cells.", "known_error": "In our tests, mostly on vacancies, H and main-group guests in oxides and nitrides, a site's thermodynamic level in HSE06 moved by 0.05 eV in VASP at the same structures (root mean square), by 0.2 in a cell four times as large, and by 0.2 with 60% more starts, which moved a mean of six sites by 0.1. Most hardly moved, and a few by 1 eV or more. Those starts moved HSE06's vertical levels by 0.4 eV, and formation energies in both HSE06 and r²SCAN by 0.2, apart from two sites in Si₃N₄. Where we compared them, HSE06's gaps of such cells lay from about 1.5 eV under measured ones (SiO₂ and AlN) to about 1 over (Nb₂O₅), so whether a level near an edge is in a real film's gap isn't settled.", "check_against_measurements": "In HSE06, eleven vertical levels in amorphous oxides were 0.9 eV from measured absorption, photoemission and detrapping energies (root mean square), which misses our bar of 0.6, though an absorption also has the attraction that these leave out. The error in a change was 1.2 eV, against 2.1 for predicting none. HSE06's thermodynamic levels in two silicate glasses failed against redox potentials in melts: under 80% of pairs were in order, and changes were worse than predicting none. A melt compensates each charge and these cells don't, and the errors follow the defect's charge, by about 1 eV for each unit.", "definitions": "A level is the Fermi level at which two relaxed charges are equal in energy, whatever barrier lies between them. A vertical level keeps the atoms of its first charge, and has no attraction between electron and hole. Each method's edges are its own highest filled and lowest empty levels of the same cell with nothing added. They can be tail states, and they and the film's own traps can lie on the miscoordinated atoms that a fast quench leaves. U is the level at which a charge gains an electron less that at which it loses one. It is given only at sites where every carrier is on or beside the defect, and the spin on the Mo changes in both steps with no bond between anions made or broken, so its mean needn't be the difference of the mean levels. A carrier counts as spread if under about half of it lies in a sphere of 15 atoms' volume. So small a cell can't hold a shallow, hydrogen-like state. A state with no unpaired electron is spin-restricted. Each method has its own state of each charge, which is the lowest that it found, except that one with a spread carrier has to be 0.7 eV lower to count, and one with a carrier trapped elsewhere 0.5 eV. Charges that weren't tried can be lower, as the film itself can trap further carriers. A bond is any contact within 0.45 Å of the covalent radii's sum that no third atom bridges at over 80°. Formation energies have the Fermi level at the method's own valence edge, and exchange atoms with bcc Mo and fcc Al. They leave out what the glass itself gained, where undoing the defect shows a gain. If the Mo held all the change, its formal valence would be the charge plus 3. An atom's spin or share is that in its Voronoi cell.", "charges_tried": ["+3", "+2", "+1", "0", "−1"], "site": "6 of 6", "place_angstrom": [7.37, 8.32, 4.0], "bonds_of_the_Al_that_was_there_in_r2scan": "O at 1.75, O at 1.76, O at 1.78, O at 1.88, O at 2.27 Å", "the_host_cells_atoms_by_number_of_bonds_in_r2scan": {"Al": {"4": 12, "5": 16}, "Hf": {"5": 1, "6": 6, "7": 6, "8": 1}, "O": {"2": 1, "3": 59, "4": 10}}, "structure_before_relaxing_made_from_the_r2scan_host": {"lattice_angstrom": [[10.791, 0.1, -0.042], [0.098, 10.955, 0.252], [-0.041, 0.252, 10.757]], "positions_angstrom": {"Al1": [6.26, 1.24, 0.0], "Al2": [2.2, 8.17, 2.0], "Al3": [8.25, 2.68, 8.55], "Al4": [1.73, 4.39, 8.65], "Al5": [5.03, 7.85, 1.93], "Al6": [6.22, 3.87, 6.17], "Al7": [8.32, 8.06, 10.44], "Al8": [5.21, 2.36, 2.54], "Al9": [2.79, 6.66, 9.93], "Al10": [5.79, 10.55, 2.61], "Al11": [9.44, 3.88, 0.47], "Al12": [7.8, 1.38, 5.52], "Al13": [8.97, 5.98, 2.09], "Al14": [10.79, 7.15, 8.44], "Al15": [3.87, 10.4, 11.01], "Al16": [1.21, 5.73, 1.28], "Al17": [8.58, 11.52, 2.58], "Al18": [5.78, 8.23, 9.68], "Al19": [8.44, 5.61, 4.8], "Al20": [10.71, 4.69, 6.47], "Al21": [3.26, 4.06, 3.18], "Al22": [4.01, 8.1, 4.74], "Al23": [6.09, 8.08, 6.47], "Al24": [4.8, 5.66, 8.22], "Al25": [1.66, 9.48, 9.8], "Al26": [0.92, 7.46, 5.62], "Al27": [5.47, 5.59, 3.84], "Hf28": [10.23, 8.89, 2.64], "Hf29": [9.37, 9.44, 5.95], "Hf30": [7.17, 10.64, 8.34], "Hf31": [10.33, 0.57, 7.71], "Hf32": [10.05, 2.88, 3.55], "Hf33": [2.32, 0.38, 2.7], "Hf34": [3.43, 1.25, 8.37], "Hf35": [2.83, 5.14, 5.9], "Hf36": [5.97, 4.76, 0.58], "Hf37": [10.67, 1.09, 0.13], "Hf38": [4.91, 0.54, 5.57], "Hf39": [1.71, 1.91, 5.59], "Hf40": [2.41, 3.09, 0.57], "Hf41": [7.77, 5.65, 8.47], "O42": [0.86, 5.72, 5.5], "O43": [2.72, 6.77, 0.94], "O44": [7.21, 1.45, 9.35], "O45": [5.57, 7.2, 4.8], "O46": [9.09, 5.53, 6.43], "O47": [10.81, 8.14, 6.98], "O48": [5.6, 0.9, 3.52], "O49": [2.68, 7.49, 5.71], "O50": [5.9, 4.79, 9.34], "O51": [7.29, 10.73, 6.12], "O52": [8.58, 4.13, 9.64], "O53": [1.34, 9.62, 2.91], "O54": [8.56, 1.6, 7.09], "O55": [5.67, 6.25, 2.12], "O56": [6.11, 2.66, 1.03], "O57": [10.48, 11.08, 5.95], "O58": [9.45, 4.78, 3.56], "O59": [13.15, 9.38, 0.61], "O60": [-0.23, 8.3, 4.61], "O61": [5.24, 0.49, 7.6], "O62": [3.12, 10.33, 9.27], "O63": [6.23, 6.52, 7.42], "O64": [3.43, 2.3, 2.33], "O65": [1.74, 5.21, 10.32], "O66": [4.63, 0.95, 10.21], "O67": [6.18, 8.89, 2.85], "O68": [10.48, 3.11, 5.49], "O69": [4.88, 9.38, 5.66], "O70": [2.99, 0.43, 4.6], "O71": [7.94, 4.74, 1.31], "O72": [0.72, 7.22, 2.28], "O73": [6.04, 8.93, 8.05], "O74": [3.65, 8.19, 3.02], "O75": [0.9, 1.64, 3.52], "O76": [6.84, 4.92, 4.86], "O77": [8.54, 1.55, 3.9], "O78": [2.66, 2.94, 9.29], "O79": [6.27, 2.23, 5.59], "O80": [9.27, 2.2, 1.54], "O81": [0.21, 5.32, 8.19], "O82": [8.55, 9.76, 3.69], "O83": [9.18, 7.19, 9.13], "O84": [7.08, 11.22, 1.61], "O85": [5.12, 3.91, 3.25], "O86": [10.29, 5.37, 1.04], "O87": [3.62, 1.88, 6.47], "O88": [7.38, 3.86, 7.48], "O89": [9.89, 10.69, 1.68], "O90": [5.02, 8.71, 0.38], "O91": [1.57, 3.71, 6.96], "O92": [3.66, 5.63, 4.08], "O93": [1.4, 7.78, 9.37], "O94": [8.26, 6.88, 3.54], "O95": [2.59, 3.49, 4.71], "O96": [9.1, 9.95, 7.92], "O97": [0.3, 10.55, 9.79], "O98": [7.71, 8.2, 5.74], "O99": [4.42, 7.06, 9.39], "O100": [9.05, 7.74, 1.29], "O101": [0.27, 3.23, 10.95], "O102": [1.8, 1.01, 0.75], "O103": [1.81, 4.34, 2.19], "O104": [6.94, 6.92, 10.24], "O105": [2.96, 5.63, 8.12], "O106": [7.37, 9.47, 10.03], "O107": [9.83, 1.94, 9.12], "O108": [1.49, 0.99, 7.46], "O109": [4.17, 10.64, 2.01], "O110": [4.07, 4.28, 0.65], "O111": [4.7, 4.6, 6.67], "Mo112": [7.37, 8.32, 4.0]}}, "gap_in_hse06_ev": 5.51, "gap_in_r2scan_ev": 4.44, "levels": [{"charges": "+3/+2", "above_valence_edge_in_hse06_ev": 0.94, "below_conduction_edge_in_hse06_ev": 4.57, "above_valence_edge_in_r2scan_ev": 0.39}, {"charges": "+2/+1", "above_valence_edge_in_hse06_ev": 2.07, "below_conduction_edge_in_hse06_ev": 3.44, "above_valence_edge_in_r2scan_ev": 1.37}, {"charges": "+1/0", "above_valence_edge_in_hse06_ev": 2.68, "below_conduction_edge_in_hse06_ev": 2.83, "above_valence_edge_in_r2scan_ev": 1.96}, {"charges": "0/−1", "above_valence_edge_in_hse06_ev": 4.37, "below_conduction_edge_in_hse06_ev": 1.14, "above_valence_edge_in_r2scan_ev": 3.53}], "vertical_levels": [{"from_charge": "+3", "to_charge": "+2", "above_valence_edge_in_hse06_ev": 2.28, "below_conduction_edge_in_hse06_ev": 3.23}, {"from_charge": "+2", "to_charge": "+3", "above_valence_edge_in_hse06_ev": -0.23, "below_conduction_edge_in_hse06_ev": 5.74, "notes_on_hse06": ["Here it lies within the valence band."]}, {"from_charge": "+2", "to_charge": "+1", "above_valence_edge_in_hse06_ev": 3.4, "below_conduction_edge_in_hse06_ev": 2.11}, {"from_charge": "+1", "to_charge": "+2", "above_valence_edge_in_hse06_ev": 0.58, "below_conduction_edge_in_hse06_ev": 4.93}, {"from_charge": "+1", "to_charge": "0", "above_valence_edge_in_hse06_ev": 4.36, "below_conduction_edge_in_hse06_ev": 1.15}, {"from_charge": "0", "to_charge": "+1", "above_valence_edge_in_hse06_ev": 1.16, "below_conduction_edge_in_hse06_ev": 4.35}, {"from_charge": "0", "to_charge": "−1", "above_valence_edge_in_hse06_ev": 5.6, "below_conduction_edge_in_hse06_ev": -0.09, "notes_on_hse06": ["Here it lies within the conduction band."]}, {"from_charge": "−1", "to_charge": "0", "above_valence_edge_in_hse06_ev": 2.98, "below_conduction_edge_in_hse06_ev": 2.53}], "u_by_charge_in_hse06_ev": {"+2": 1.13, "+1": 0.61, "0": 1.69}, "states_in_hse06": [{"charge": "+3", "unpaired_electrons": 0, "lowest_of_the_charges_tried_at_fermi_levels": "below 0.94 eV", "formation_energy_in_r2scan_ev": 1.63, "correction_included_in_hse06_ev": 1.68, "bonds_of_the_added_Mo": "O at 1.76, O at 1.77, O at 1.82, O at 1.85, O at 1.97 Å", "other_minima": [{"uncorrected_energy_over_this_in_hse06_ev": 0.41, "unpaired_electrons": 2, "carriers": "some trapped elsewhere in the film"}], "unpaired_electrons_tried_in_either_method": [0, 2], "starts": {"HSE06": 2, "r²SCAN": 15}, "largest_force_ev_per_angstrom": 0.025, "relaxed_positions_of_atoms_that_moved_over_0.15_angstrom": {"Al5": [4.49, 7.4, 1.59], "Al17": [8.5, 11.83, 2.38], "Al19": [8.46, 5.38, 4.86], "Al23": [5.95, 8.15, 6.66], "O43": [2.89, 6.82, 0.95], "O72": [0.72, 7.29, 2.12], "O82": [8.44, 9.49, 3.88], "O89": [9.78, 10.75, 1.78], "O94": [8.14, 6.73, 3.57], "O98": [7.59, 8.14, 5.85], "Mo112": [7.21, 8.16, 4.04]}}, {"charge": "+2", "unpaired_electrons": 1, "carriers": "on or beside the defect", "lowest_of_the_charges_tried_at_fermi_levels": "above 0.94 eV and below 2.07 eV", "formation_energy_in_r2scan_ev": 2.02, "correction_included_in_hse06_ev": 0.82, "bonds_of_the_added_Mo": "O at 1.75, O at 1.86, O at 1.87, O at 1.94, O at 2.05 Å", "atoms_with_most_spin": [{"atom": "Mo112", "spin": 0.78}], "unpaired_electrons_tried_in_either_method": [1], "starts": {"HSE06": 1, "r²SCAN": 9}, "largest_force_ev_per_angstrom": 0.012, "relaxed_positions_of_atoms_that_moved_over_0.15_angstrom": {"Al2": [2.14, 8.31, 2.04], "Al5": [4.49, 7.42, 1.59], "Al17": [8.52, 11.79, 2.4], "Al19": [8.45, 5.45, 4.85], "Al23": [5.98, 8.11, 6.64], "O43": [2.9, 6.83, 0.96], "O72": [0.73, 7.29, 2.14], "O82": [8.61, 9.56, 3.86], "O98": [7.65, 8.19, 5.91], "Mo112": [7.19, 8.26, 4.1]}}, {"charge": "+1", "unpaired_electrons": 2, "carriers": "on or beside the defect", "lowest_of_the_charges_tried_at_fermi_levels": "above 2.07 eV and below 2.68 eV", "formation_energy_in_r2scan_ev": 3.39, "correction_included_in_hse06_ev": 0.31, "bonds_of_the_added_Mo": "O at 1.87, O at 1.88, O at 1.92, O at 2.09, O at 2.12 Å", "atoms_with_most_spin": [{"atom": "Mo112", "spin": 1.55}, {"atom": "O82", "spin": 0.1, "from_the_added_atom_angstrom": 2.1, "bonds": "Mo at 2.09, Al at 2.09, Hf at 2.13, Hf at 2.42 Å"}], "other_minima": [{"uncorrected_energy_over_this_in_hse06_ev": 0.18, "unpaired_electrons": 2}], "unpaired_electrons_tried_in_either_method": [0, 2], "starts": {"HSE06": 2, "r²SCAN": 10}, "largest_force_ev_per_angstrom": 0.034, "relaxed_positions_of_atoms_that_moved_over_0.15_angstrom": {"Al5": [4.66, 7.62, 1.74], "O43": [3.0, 6.89, 0.99], "O67": [5.99, 8.86, 2.76], "O72": [0.74, 7.27, 2.11], "O98": [7.68, 8.21, 5.9], "Mo112": [7.21, 8.27, 4.04]}}, {"charge": "0", "unpaired_electrons": 3, "carriers": "on or beside the defect", "lowest_of_the_charges_tried_at_fermi_levels": "above 2.68 eV and below 4.37 eV", "formation_energy_in_r2scan_ev": 5.35, "bonds_of_the_added_Mo": "O at 1.97, O at 2.06, O at 2.09, O at 2.10, O at 2.17, O at 2.33 Å", "atoms_with_most_spin": [{"atom": "Mo112", "spin": 2.34}, {"atom": "O67", "spin": 0.13, "from_the_added_atom_angstrom": 2.0, "bonds": "Al at 1.74, Al at 1.77, Mo at 1.97 Å"}, {"atom": "O82", "spin": 0.1, "from_the_added_atom_angstrom": 2.1, "bonds": "Al at 1.99, Mo at 2.10, Hf at 2.15, Hf at 2.37 Å"}], "unpaired_electrons_tried_in_either_method": [1, 3], "starts": {"HSE06": 1, "r²SCAN": 12}, "largest_force_ev_per_angstrom": 0.036, "relaxed_positions_of_atoms_that_moved_over_0.15_angstrom": {"Al5": [5.02, 7.85, 1.76], "Al6": [6.37, 3.93, 6.19], "Al10": [5.68, 10.55, 2.82], "Al19": [8.49, 5.77, 4.82], "Al22": [4.05, 8.37, 4.61], "Al23": [6.32, 7.71, 6.61], "Al24": [4.85, 5.47, 8.3], "Al26": [1.07, 7.62, 5.64], "Hf35": [2.92, 4.94, 5.97], "Hf38": [4.91, 0.74, 5.45], "Hf41": [7.89, 5.55, 8.58], "O42": [1.08, 5.85, 5.64], "O45": [5.5, 7.32, 4.99], "O48": [5.58, 1.13, 3.48], "O49": [2.73, 8.07, 5.64], "O50": [5.99, 4.65, 9.39], "O61": [5.21, 0.41, 7.46], "O63": [6.32, 6.27, 7.52], "O67": [6.24, 8.92, 2.41], "O69": [5.2, 9.79, 4.63], "O73": [5.93, 8.83, 7.88], "O82": [8.63, 9.9, 3.73], "O88": [7.53, 3.82, 7.49], "O90": [4.91, 8.66, 0.2], "O94": [8.38, 7.03, 3.54], "O98": [7.92, 7.94, 5.97], "O99": [4.47, 6.92, 9.39], "O106": [7.28, 9.38, 9.88], "O111": [4.79, 4.48, 6.72], "Mo112": [7.09, 8.53, 4.14]}}, {"charge": "−1", "unpaired_electrons": 2, "carriers": "on or beside the defect", "lowest_of_the_charges_tried_at_fermi_levels": "above 4.37 eV", "formation_energy_in_r2scan_ev": 8.88, "correction_included_in_hse06_ev": -0.01, "bonds_of_the_added_Mo": "O at 2.04, O at 2.09, O at 2.16, O at 2.17, O at 2.23, O at 2.34 Å", "atoms_with_most_spin": [{"atom": "Mo112", "spin": 1.63}], "other_minima": [{"uncorrected_energy_over_this_in_hse06_ev": 0.18, "unpaired_electrons": 4}], "unpaired_electrons_tried_in_either_method": [0, 2, 4], "starts": {"HSE06": 3, "r²SCAN": 15}, "largest_force_ev_per_angstrom": 0.055, "relaxed_positions_of_atoms_that_moved_over_0.15_angstrom": {"Al6": [6.36, 3.84, 6.13], "Al10": [5.71, 10.52, 2.84], "Al12": [8.09, 1.19, 5.53], "Al16": [1.14, 5.76, 1.42], "Al19": [8.51, 5.86, 4.92], "Al21": [3.34, 4.18, 3.02], "Al22": [4.07, 8.3, 4.63], "Al23": [6.3, 7.62, 6.66], "Al24": [4.81, 5.4, 8.3], "Al26": [1.02, 7.61, 5.63], "Hf29": [9.22, 9.34, 5.86], "Hf38": [5.02, 0.68, 5.48], "Hf41": [8.03, 5.56, 8.42], "O42": [1.01, 5.85, 5.57], "O45": [5.47, 7.24, 5.08], "O46": [9.19, 5.45, 6.51], "O48": [5.59, 1.07, 3.5], "O49": [2.73, 7.89, 5.62], "O50": [5.65, 4.45, 9.49], "O54": [8.37, 1.42, 7.27], "O57": [9.97, 11.26, 5.92], "O63": [6.3, 6.21, 7.64], "O65": [1.88, 5.16, 10.27], "O67": [6.31, 8.93, 2.46], "O69": [5.16, 9.74, 4.7], "O73": [5.92, 8.77, 7.91], "O76": [6.91, 5.07, 4.93], "O79": [6.49, 2.18, 5.61], "O82": [8.62, 9.98, 3.7], "O85": [5.19, 3.89, 3.4], "O90": [4.92, 8.6, 0.24], "O94": [8.46, 7.08, 3.59], "O98": [7.95, 7.68, 6.1], "O99": [4.45, 6.84, 9.49], "O104": [6.97, 6.78, 10.19], "O105": [3.03, 5.57, 7.98], "O106": [7.27, 9.3, 9.91], "O108": [1.43, 0.93, 7.32], "O110": [4.01, 4.37, 1.13], "O111": [4.8, 4.5, 6.62], "Mo112": [7.12, 8.52, 4.29]}}]}